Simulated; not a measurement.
{"series": "Cl atoms in place of O in amorphous In–Zn oxides", "what_changes": "Zn's share of the cations, and the rate of cooling where the members' names differ in it", "about": "These values are gathered from the members' own records, and the series may have further members that aren't given here. A pair of members is compared in the methods that have both. The methods disagree on it if two put it in opposite orders, each by more than any stated margin, and it's otherwise too close to tell if one is within that margin. Signs are counted likewise. A percentage is null where the mean size is within the margin. Agreement between methods doesn't show that they're right.", "quantities": [{"quantity": "the mean over sites of the barrier of the lowest hop found at charge +1 (Cl moves to another place), in eV", "methods_and_checks": ["Plane-wave PAW DFT in our DFT code, in periodic amorphous cells of about 72 metal atoms that a learned potential quenched and r²SCAN relaxed. r²SCAN found the structures, and the hybrids are single points there. DD-PBE0 has 1/ε∞ of exact exchange, and HISS is a double range-separated hybrid. Each site is an O that was chosen at random, apart from its cell's others. \"HSE06, relaxed\" is no single point, but has each structure converged again in HSE06. At each charge DFT relaxed starting structures about the site. Where a first round of those gave a form of the wanted sort, with an even number of electrons, a learned potential proposed more. The lowest form of that sort was taken, which needn't be the lowest in the cell. Where hops were searched, it then settled, step by step, into any lower minimum that it reaches with its charge kept, either over less than 0.2 eV or, if that minimum is no hop away, by a way no higher than its lowest hop. The film wasn't annealed about it. At +1 it's the ion Cl⁻ at the chosen O's site, or within 2.5 Å of it. At −1, r²SCAN searched for a form that traps two further electrons on metals, of which one lies within 4.2 Å of that site or of the ion. Where there is none, or the level (+1/−1) lies over the conduction edge, it's a shallow donor as far as this search shows, and any such trap is at most metastable. Its starts had the ion at or beside its site, so that form and level are for an ion that has had no time to diffuse away. Parting into a neutral vacancy and a distant ion is often lower, and is estimated apart, where both were calculated. That adds the vacancy's formation energy to that of the added ion that is its cell's lowest in r²SCAN, with no interaction or barrier. Charge 0 wasn't searched, since all three traps of one electron that we tested gave it to the band in a larger cell. A hop moves the defect by over 1.5 Å, or changes which anions are bonded to each other. It keeps its charge all the way, and in r²SCAN has a barrier back of at least 0.15 eV. Ways on which the charge leaves for a band weren't aimed at, and don't count. A move of under 2.5 Å counts only if the ion both loses a metal and gains one. Changing places with an O was hardly searched. A hop may only cross the void that it's in, and leaving that can take several times as much, so the lowest doesn't show how mobile it is. Its hops were aimed at places between the film's atoms. Most leave its own site vacant, though an O may move in. Those by way of a second vacancy, which may be far lower, weren't searched. A hop's barrier is r²SCAN's highest saddle over the start, with no zero-point energy or correction for images. Where it has several, those within 0.1 eV of that one were tested too, and some lower ones, as where its prefactor is large. Its rate adds the waiting time over any of them that lengthens the wait by a quarter or more in some method. An untested one may still be the slowest. A rate is along that one way, and counts no time in any minimum but the start. A hop's end may fall further. A single hop may be undone, so these aren't the activation energies of diffusion. A hop is a site's lowest of its sort in r²SCAN, even where the defect would sooner ionise. A site has no value where none of that sort was converged, and may have none where its search suggests a lower one, so those that have one needn't be typical. Nor has it one in a method in which the hop is shallow, with a filled level at its start or a counted saddle over the conduction edge or within 0.3 eV of it. Of a site's hops that end with the same sort of bonds among anions, only the lowest counts, and none does where a lower way was left unjoined. Two sites that lead to one form and hop count once. The methods share their sites, so they can agree on a difference that is only the sites' scatter. At 14 sites of seven such defects in two compositions, r²SCAN's search was repeated with about twice the starts and paths. Two, of F and Cl in an O's place, found lower starts and hadn't ended. Of the others' 14 lowest barriers, eight stayed within 0.05 eV, and six fell, by 3 to 23%, so a lower hop is often missed. Converged again in cells four times as large, in r²SCAN at the lower cutoff, 13 barriers moved by 0.06 eV (root mean square; 4% of their mean), and one of them by about 20%. Another, which moves 26 atoms, didn't converge there. At the same structures, 94 r²SCAN barriers, none of them O₂'s, differed in VASP by 0.05 eV (root mean square; 4% of their mean), and the oxide ion's by 9%. Against the RPA at the same structures, 131 barriers of F, Cl, N₂ and the oxide ion differed by 8% in r²SCAN, 4% in HSE06, 5% in DD-PBE0 and 14% in HISS (root mean squares, over their mean of 1.3 eV). These defects' prefactors weren't tested, and nor was the harmonic approximation. We know of no measured barrier or rate that is surely this defect's, so these values are unchecked."], "members": [{"member": "In:Ga:Zn = 1:0:0, cooled at 30 K/ps", "note": "Over 6 of 7 sites, with a standard error of about 0.14.", "HSE06": 1.11, "DD-PBE0": 1.11, "HISS": 1.23, "HSE06, relaxed": 1.1}, {"member": "In:Ga:Zn = 5:0:1, cooled at 30 K/ps", "note": "Over 6 of 7 sites, with a standard error of about 0.30.", "r²SCAN": 1.98, "HSE06": 1.97, "DD-PBE0": 1.98, "HISS": 1.99, "HSE06, relaxed": 1.98}, {"member": "In:Ga:Zn = 2:0:1, cooled at 30 K/ps", "note": "Over 4 of 8 sites, with a standard error of about 0.50. Those that have it needn't be typical.", "r²SCAN": 1.55, "HSE06": 1.58, "DD-PBE0": 1.58, "HISS": 1.7, "HSE06, relaxed": 1.57}, {"member": "In:Ga:Zn = 1:0:1, cooled at 10 K/ps", "note": "Over 6 of 7 sites, with a standard error of about 0.21.", "r²SCAN": 2.07, "HSE06": 2.09, "DD-PBE0": 2.1, "HISS": 2.21, "HSE06, relaxed": 2.1}, {"member": "In:Ga:Zn = 1:0:2, cooled at 10 K/ps", "note": "Over 6 of 7 sites, with a standard error of about 0.34.", "r²SCAN": 1.76, "HSE06": 1.79, "DD-PBE0": 1.8, "HISS": 1.83, "HSE06, relaxed": 1.79}, {"member": "In:Ga:Zn = 1:0:3, cooled at 30 K/ps", "note": "Over 6 of 7 sites, with a standard error of about 0.35.", "r²SCAN": 1.91, "HSE06": 1.97, "DD-PBE0": 1.97, "HISS": 2.02, "HSE06, relaxed": 1.97}, {"member": "In:Ga:Zn = 1:0:5, cooled at 30 K/ps", "note": "Over 4 of 6 sites, with a standard error of about 0.38. Those that have it needn't be typical.", "r²SCAN": 1.18, "HSE06": 1.23, "DD-PBE0": 1.23, "HISS": 1.33}]}, {"quantity": "the mean over sites of log10 of the rate per second of the lowest hop found at charge +1 (Cl moves to another place), at 400 °C", "methods_and_checks": ["Plane-wave PAW DFT in our DFT code, in periodic amorphous cells of about 72 metal atoms that a learned potential quenched and r²SCAN relaxed. r²SCAN found the structures, and the hybrids are single points there. DD-PBE0 has 1/ε∞ of exact exchange, and HISS is a double range-separated hybrid. Each site is an O that was chosen at random, apart from its cell's others. \"HSE06, relaxed\" is no single point, but has each structure converged again in HSE06. At each charge DFT relaxed starting structures about the site. Where a first round of those gave a form of the wanted sort, with an even number of electrons, a learned potential proposed more. The lowest form of that sort was taken, which needn't be the lowest in the cell. Where hops were searched, it then settled, step by step, into any lower minimum that it reaches with its charge kept, either over less than 0.2 eV or, if that minimum is no hop away, by a way no higher than its lowest hop. The film wasn't annealed about it. At +1 it's the ion Cl⁻ at the chosen O's site, or within 2.5 Å of it. At −1, r²SCAN searched for a form that traps two further electrons on metals, of which one lies within 4.2 Å of that site or of the ion. Where there is none, or the level (+1/−1) lies over the conduction edge, it's a shallow donor as far as this search shows, and any such trap is at most metastable. Its starts had the ion at or beside its site, so that form and level are for an ion that has had no time to diffuse away. Parting into a neutral vacancy and a distant ion is often lower, and is estimated apart, where both were calculated. That adds the vacancy's formation energy to that of the added ion that is its cell's lowest in r²SCAN, with no interaction or barrier. Charge 0 wasn't searched, since all three traps of one electron that we tested gave it to the band in a larger cell. A hop moves the defect by over 1.5 Å, or changes which anions are bonded to each other. It keeps its charge all the way, and in r²SCAN has a barrier back of at least 0.15 eV. Ways on which the charge leaves for a band weren't aimed at, and don't count. A move of under 2.5 Å counts only if the ion both loses a metal and gains one. Changing places with an O was hardly searched. A hop may only cross the void that it's in, and leaving that can take several times as much, so the lowest doesn't show how mobile it is. Its hops were aimed at places between the film's atoms. Most leave its own site vacant, though an O may move in. Those by way of a second vacancy, which may be far lower, weren't searched. A hop's barrier is r²SCAN's highest saddle over the start, with no zero-point energy or correction for images. Where it has several, those within 0.1 eV of that one were tested too, and some lower ones, as where its prefactor is large. Its rate adds the waiting time over any of them that lengthens the wait by a quarter or more in some method. An untested one may still be the slowest. A rate is along that one way, and counts no time in any minimum but the start. A hop's end may fall further. A single hop may be undone, so these aren't the activation energies of diffusion. A hop is a site's lowest of its sort in r²SCAN, even where the defect would sooner ionise. A site has no value where none of that sort was converged, and may have none where its search suggests a lower one, so those that have one needn't be typical. Nor has it one in a method in which the hop is shallow, with a filled level at its start or a counted saddle over the conduction edge or within 0.3 eV of it. Of a site's hops that end with the same sort of bonds among anions, only the lowest counts, and none does where a lower way was left unjoined. Rates are from harmonic transition-state theory with quantum modes and no thermal expansion, times Skodje and Truhlar's tunnelling factor for a parabolic barrier. A prefactor is one saddle's rate divided by exp(−barrier/kT), so it includes the zero-point energy, which the barrier leaves out. Every method's rate has r²SCAN's prefactor, in which any other mode within 15 cm⁻¹ of zero counts as 15. Two sites that lead to one form and hop count once. The methods share their sites, so they can agree on a difference that is only the sites' scatter. At 14 sites of seven such defects in two compositions, r²SCAN's search was repeated with about twice the starts and paths. Two, of F and Cl in an O's place, found lower starts and hadn't ended. Of the others' 14 lowest barriers, eight stayed within 0.05 eV, and six fell, by 3 to 23%, so a lower hop is often missed. Converged again in cells four times as large, in r²SCAN at the lower cutoff, 13 barriers moved by 0.06 eV (root mean square; 4% of their mean), and one of them by about 20%. Another, which moves 26 atoms, didn't converge there. At the same structures, 94 r²SCAN barriers, none of them O₂'s, differed in VASP by 0.05 eV (root mean square; 4% of their mean), and the oxide ion's by 9%. Against the RPA at the same structures, 131 barriers of F, Cl, N₂ and the oxide ion differed by 8% in r²SCAN, 4% in HSE06, 5% in DD-PBE0 and 14% in HISS (root mean squares, over their mean of 1.3 eV). These defects' prefactors weren't tested, and nor was the harmonic approximation. We know of no measured barrier or rate that is surely this defect's, so these values are unchecked."], "members": [{"member": "In:Ga:Zn = 1:0:0, cooled at 30 K/ps", "note": "Over 6 of 7 sites, with a standard error of about 1.00.", "r²SCAN": 5.5, "HSE06": 5.2, "DD-PBE0": 5.2, "HISS": 4.4, "HSE06, relaxed": 5.3}, {"member": "In:Ga:Zn = 5:0:1, cooled at 30 K/ps", "note": "Over 6 of 7 sites, with a standard error of about 2.00.", "r²SCAN": -1.9, "HSE06": -1.8, "DD-PBE0": -1.9, "HISS": -1.9, "HSE06, relaxed": -1.9}, {"member": "In:Ga:Zn = 2:0:1, cooled at 30 K/ps", "note": "Over 4 of 8 sites, with a standard error of about 3.27. Those that have it needn't be typical.", "r²SCAN": 1.9, "HSE06": 1.7, "DD-PBE0": 1.7, "HISS": 0.7, "HSE06, relaxed": 1.7}, {"member": "In:Ga:Zn = 1:0:1, cooled at 10 K/ps", "r²SCAN": -2.3, "HSE06": -2.5, "DD-PBE0": -2.6, "HISS": -3.4, "HSE06, relaxed": -2.6}, {"member": "In:Ga:Zn = 1:0:2, cooled at 10 K/ps", "note": "Over 6 of 7 sites, with a standard error of about 2.25.", "r²SCAN": -0.2, "HSE06": -0.5, "DD-PBE0": -0.5, "HISS": -0.7, "HSE06, relaxed": -0.4}, {"member": "In:Ga:Zn = 1:0:3, cooled at 30 K/ps", "note": "Over 6 of 7 sites, with a standard error of about 2.48.", "r²SCAN": -1.5, "HSE06": -2.0, "DD-PBE0": -2.0, "HISS": -2.3, "HSE06, relaxed": -1.9}, {"member": "In:Ga:Zn = 1:0:5, cooled at 30 K/ps", "note": "Over 4 of 6 sites, with a standard error of about 3.25. Those that have it needn't be typical.", "r²SCAN": 3.8, "HSE06": 3.5, "DD-PBE0": 3.5, "HISS": 2.8}], "agreement": {"margin": 4.62, "all methods": {"on_each_member's_sign": {"agree": 0, "disagree": 0, "too_close_to_tell": 7}, "on_each_pair's_order": {"agree": 7, "disagree": 0, "too_close_to_tell": 14}}, "HSE06 against r²SCAN": {"on_each_member's_sign": {"agree": 1, "disagree": 0, "too_close_to_tell": 6}, "on_each_pair's_order": {"agree": 7, "disagree": 0, "too_close_to_tell": 14}, "mean_difference": -0.243, "mean_absolute_difference_as_percent_of_the_mean_size": null, "mean_absolute_difference_in_changes_between_members_as_percent_of_their_mean_size": null}, "DD-PBE0 against r²SCAN": {"on_each_member's_sign": {"agree": 1, "disagree": 0, "too_close_to_tell": 6}, "on_each_pair's_order": {"agree": 7, "disagree": 0, "too_close_to_tell": 14}, "mean_difference": -0.271, "mean_absolute_difference_as_percent_of_the_mean_size": null, "mean_absolute_difference_in_changes_between_members_as_percent_of_their_mean_size": null}, "HISS against r²SCAN": {"on_each_member's_sign": {"agree": 0, "disagree": 0, "too_close_to_tell": 7}, "on_each_pair's_order": {"agree": 7, "disagree": 0, "too_close_to_tell": 14}, "mean_difference": -0.814, "mean_absolute_difference_as_percent_of_the_mean_size": null, "mean_absolute_difference_in_changes_between_members_as_percent_of_their_mean_size": null}, "HSE06, relaxed against r²SCAN": {"on_each_member's_sign": {"agree": 1, "disagree": 0, "too_close_to_tell": 5}, "on_each_pair's_order": {"agree": 4, "disagree": 0, "too_close_to_tell": 11}, "mean_difference": -0.217, "mean_absolute_difference_as_percent_of_the_mean_size": null, "mean_absolute_difference_in_changes_between_members_as_percent_of_their_mean_size": null}}}, {"quantity": "the mean over sites of the formation energy at charge +1, in eV"}, {"quantity": "the mean over sites of the Fermi level at which the ion at charge +1 would take two electrons and part into a neutral vacancy and a distant ion, from the conduction edge, in eV"}, {"quantity": "the mean over sites of the energy of filling the same site's vacancy from ½Cl₂, from charge 0 to +1, with electrons at the conduction edge, in eV"}, {"quantity": "the mean over sites of the energy of filling the same site's vacancy from ½Cl₂, from charge +2 to +1, with electrons at the conduction edge, in eV"}, {"quantity": "the mean over sites of the level (+1/−1) from the conduction edge, in eV"}, {"quantity": "the mean over sites of the formation energy at charge −1, in eV"}]}